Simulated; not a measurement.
{"fragment": "CHCC", "formula": "C3H", "face": "Mo(110)", "about": "Part of a network of reactions for the thermal atomic layer deposition of Mo on itself. The slab was cut from the crystal at rev-vdW-DF2's lattice (a = 3.149 Å), and is 6.7 Å thick, with its lowest 50% of atoms held. In rev-vdW-DF2's tests of this slab with Cl, CO and an adatom, a finer k-mesh than the energies' moved an energy of adsorption by up to 0.03 eV (1.5%), a wider cell (where the site was the same) by 0.02 eV (0.8%), and more held layers by 0.02 eV (0.9%), where the percentages are of those energies' mean size. ", "method": "Plane-wave PAW DFT. rev-vdW-DF2 made the structures and vibrations, from starts that learned potentials proposed, and r²SCAN+rVV10, optB88-vdW and RPBE are single points on those structures. optB88-vdW is close kin to rev-vdW-DF2, so their agreement shows little, and RPBE has no dispersion, so it binds large fragments too weakly. A star marks what is adsorbed. Each fragment is alone in its cell on a clean face, where a film that grows is crowded and rough. Energies are electronic, with no zero-point energy unless they say so. The slab is Mo64, with its lowest 32 atoms held, in a cell of 1.12 nm² by 22.5 Å, with a dipole correction. Its k-mesh is 2×2 shifted for structures and 3×3 for energies, which are extrapolated from a Gaussian smearing of 0.2 eV. Each energy had a search for lower electronic states. rev-vdW-DF2's also tested for a magnet, and the other methods have spin only where it found one. Free molecules and solids were relaxed in rev-vdW-DF2 too, in cells and meshes of their own, and each method has one cutoff for them and the slab. Atoms count as bonded within 1.22 times the sum of their covalent radii plus 0.1 Å, and hollows of different stacking aren't told apart. Wavenumbers are with the slab held still, so by the reduced mass the stretch of a bond to one of its atoms is too low, by up to about half where that atom is much the lighter.", "search": "The learned potential PET-MAD relaxed 48 starts, which were made by docking it at random sites. It then tried 32 changes to the lowest. Another learned potential relaxed 96 more starts. DFT relaxed 3 of the proposed structures.", "known_errors": ["Against 9 binding energies of H, O and small molecules on Ru, Rh and Ir, derived from measurements, the mean absolute error was 0.33 eV (29% of the mean size) in rev-vdW-DF2, 0.49 (43%) in r²SCAN+rVV10, 0.33 (29%) in optB88-vdW and 0.29 (25%) in RPBE. In rev-vdW-DF2, all of them were too strong. RPBE's error is mostly that of NH₃ and two alkanes, which it binds too weakly or not at all. In rev-vdW-DF2, 7 differences between them of over 0.2 eV (0.61 on average) were 25% off, and 100% had the right sign. So rev-vdW-DF2 missed our pass mark (0.2 eV and 25%, with differences under 50% off and 85% right in sign). Trends between faces are barely tested. No measured case had a halogen, a precursor or a large ligand, or was on Mo or a compound.", "A random 75 early fragments were searched again, about three times as hard and from another seed. In rev-vdW-DF2 that found a state over 0.1 eV lower (3% of a mean formation energy) in 6 of them, by at most 0.8 eV. The larger ones among them had had about 50 to 65 starts on PET-MAD, where later ones have 112."], "formation_energy_eV": {"reaction": "3 CH4(g) → CHCC* + 5.5 H2(g)", "rev-vdW-DF2": 2.62, "r²SCAN+rVV10": 2.91, "optB88-vdW": 2.74, "RPBE": 3.63, "range": "1.01 eV, 34% of their mean size (0.29 eV without RPBE)", "signs": "agree"}, "in_rev-vdW-DF2": {"bonded": "C to 3 Mo (×3)", "bonds_to_the_slab_Å": {"C1–Mo(s)": [2.06, 2.16, 2.19], "C2–Mo(s)": [2.17, 2.22, 2.35], "C3–Mo(s)": [2.21, 2.23, 2.34]}, "own_bonds_Å": {"C1–C2": 1.39, "C2–C3": 1.45, "C3–H4": 1.1}, "bader_charge_e": -1.76, "bader_charges_e": {"C1": -0.72, "C2": -0.51, "C3": -0.61, "H4": 0.08}, "work_function_eV": {"clean": 4.84, "with_it": 4.75}, "d_band_centre_of_the_bonded_atoms_when_clean_eV": -0.21, "largest_move_of_a_slab_atom_Å": 0.18, "wavenumbers_cm-1": "266 333 359 402 452 520 528 663 875 919 1288 2984", "poses_and_their_eV_above_it_on_the_structures_mesh": [["C to 3 Mo (×3)", 0.0], ["C to 3 Mo; C to 2 Mo (×2)", 0.27], ["C to 4 Mo; C to 2 Mo; C to 3 Mo", 0.31]], "structure_Å": "C1 0.00 0.00 1.36; C2 1.00 -0.97 1.47; C3 1.03 -2.42 1.54; H4 0.94 -2.92 2.52; Mo(s) -1.31 0.97 0.11; Mo(s) -0.48 -1.70 0.06; Mo(s) 1.51 0.84 0.07; Mo(s) 2.53 -1.75 0.06; Mo(s) 0.66 -4.20 0.08"}, "run_times": ["a search for a fragment's poses with the learned potential PET-MAD (68 atoms): 96 s on 16 vCPUs (AMD EPYC).", "relaxations with a learned potential, and not DFT (68 atoms): 15 s on one shared H100.", "rev-vdW-DF2 relaxation of a slab, 4 runs (64 to 68 atoms): 29 to 81 s each on 16 vCPUs (AMD EPYC).", "rev-vdW-DF2 single point on a slab, with a search for lower electronic states, 3 runs (64 to 68 atoms): 19 to 379 s each on 16 vCPUs (AMD EPYC).", "r²SCAN+rVV10 single point on a slab, with a search for lower electronic states, 2 runs (64 to 68 atoms): 123 to 163 s each on 16 vCPUs (AMD EPYC).", "optB88-vdW single point on a slab, with a search for lower electronic states, 2 runs (64 to 68 atoms): 37 s each on 16 vCPUs (AMD EPYC).", "RPBE single point on a slab, with a search for lower electronic states, 2 runs (64 to 68 atoms): 32 to 34 s each on 16 vCPUs (AMD EPYC).", "rev-vdW-DF2 force constants of an adsorbate by finite differences in the DFT code (68 atoms): 334 s on 16 vCPUs (AMD EPYC)."]}